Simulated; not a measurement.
{"formula": "Li3Np2PuSe6", "space_group": "C2/m", "property": "band gap", "method": {"name": "HSE06, without phonons or spin–orbit coupling", "program": "dft", "known_error": "We have no test on such magnets, and in our tests on four magnetic dioxides of actinides HSE06 missed the measured gap by 0.3 eV on average."}, "notes": ["The least direct gap is taken within one spin.", "Spin–orbit coupling, which is left out, splits a partly filled f shell, and may change this gap markedly.", "Coordinates of k are in the reciprocal axes of the conventional cell.", "The remaining notes are on the crystal's structure and ground state.", "A partly filled 5f shell has several states in r²SCAN, and a calculation can end in one that is up to 0.1 eV per atom above the lowest, with another gap and another ranking of the magnetic orders.", "The ground state's moments on neptunium and plutonium are the spins alone, without the orbital moments that spin–orbit coupling brings. The real moments on neptunium and plutonium, and their order, may be quite different, or they may vanish.", "r²SCAN puts the filled 5f levels of neptunium and plutonium too high and the empty ones too low, so the real gap may be much wider than r²SCAN's.", "r²SCAN can choose the wrong magnetic order, or give one to a crystal that really has none."], "caution": "Some of these results are doubtful; see the notes after them.", "structure": {"cell": {"a": 7.237, "b": 12.579, "c": 6.929, "beta": 110.36}, "sites": [["Li", "2a", 0, 0, 0], ["Li", "4g", 0, 0.3366, 0], ["Np", "4h", 0, 0.1673, 0.5], ["Pu", "2d", 0, 0.5, 0.5], ["Se", "4i", 0.253, 0, 0.7563], ["Se", "8j", 0.2487, 0.1666, 0.2437]], "relaxed_in": "r²SCAN", "starting_structure": "a calculated one from the Alexandria database"}, "values": {"band_gap_eV": 1.33, "gap_type": "indirect", "valence_top_at": "Γ", "conduction_bottom_at": "zone-boundary point k = (0.5, 0.5, −0.5)", "least_direct_gap_eV": 1.59, "least_direct_gap_at": "zone-boundary point k = (0.5, 0.5, −0.5)", "band_gap_with_spin_orbit_eV": null}, "ground_state": {"method": "r²SCAN", "program": "dft", "energy_above_hull_meV_per_atom": 4, "band_gap_eV": 0.47, "band_gap_with_spin_orbit_eV": 0.42, "magnetic_order": "ferromagnetic", "kind_of_order_is_decided_in_this_method": false}, "notes_on_the_results": {"notes": ["Both edges belong to the majority spin.", "HSE06's state is the lower of two that were found with the d or f orbitals filled differently, by 3 meV per atom.", "HSE06 with spin–orbit coupling isn't set up here for magnets. The change that the coupling makes in r²SCAN would leave a gap of 1.28 eV, but what it does to this partly filled shell there needn't hold in HSE06.", "The remaining notes are on the crystal's structure and ground state.", "The magnetic order is undecided, since the lowest states are too close to rank with confidence.", "The gap depends on the order: in r²SCAN and on the same k-points, another state, with opposed spins and no net moment, has a gap that is 0.10 eV wider."]}, "run_times": {"this_property": ["HSE06 single point with band energies, 2 runs (12 atoms, 3×3×3 k-mesh, bands at 10 k-points, spin-polarised): 33 to 51 min each on 16 vCPUs (Intel Xeon).", "PBEsol+U single point, 2 runs (12 atoms, 12 k-points, spin-polarised): 30 s to 3.0 min each on 4 vCPUs (Intel Xeon).", "PBEsol+U search for the lowest filling of the orbitals (12 atoms, 12 k-points, spin-polarised, light settings): 8.6 min on 4 vCPUs (Intel Xeon).", "Together these used 23 vCPU-hours."]}}